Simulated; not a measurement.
{"formula": "FeCoRh", "space_group": "I4mm", "property": "plasma frequency and Fermi velocity", "method": {"name": "r²SCAN", "program": "The DFT code and BoltzTraP2 26.3.1", "known_error": "In our tests on 28 metals, its plasma frequencies missed the measured ones by 13% in the median and were mostly too high, most of all in the magnets Fe and FeSn, at 1.7 and 2.6 times the measured."}, "notes": ["BoltzTraP2 interpolated the bands from 525 irreducible k-points. The sums over the Fermi surface are at 300 K, without spin–orbit coupling. The plasma frequency is Drude's, unscreened. All electrons are taken to have one mean free path λ, which isn't calculated. Correlations that make electrons heavier are left out.", "These are the figures of the magnetic order that is given, and can change much with that order.", "The remaining notes are on the crystal's structure and ground state.", "r²SCAN puts the magnetic metals Cr, Fe and Co too low in energy beside many of their compounds, so one that has been made can seem unstable, most of all where that element is among its competing phases.", "r²SCAN can give a metal moments that are too large, or that the real one lacks, and can choose the wrong order."], "caution": "The crystal's structure or ground state is in some doubt; see the notes after the results.", "values": {"plasma_frequency_eV": 5.88, "rms_fermi_velocity_1e5_m_per_s": 5.73, "resistivity_times_mean_free_path_1e-16_ohm_m2": 9.91, "lowest_plasma_frequency_eV": 5.86, "highest_plasma_frequency_eV": 5.92, "resistivity_times_mean_free_path_along_best_axis_1e-16_ohm_m2": 9.09, "resistivity_times_mean_free_path_along_worst_axis_1e-16_ohm_m2": 12.1, "spin_polarisation_of_current_percent": 54}, "structure": {"cell": {"a": 2.9, "c": 8.923}, "sites": [["Fe", "2a", 0, 0, 0], ["Co", "2a", 0, 0, 0.3504], ["Rh", "2a", 0, 0, 0.6721]], "relaxed_in": "r²SCAN", "starting_structure": "a calculated one from the Alexandria database"}, "ground_state": {"method": "r²SCAN", "program": "dft", "energy_above_hull_meV_per_atom": 8, "magnetic_order": "ferromagnetic"}, "notes_on_the_results": {"notes": ["The plasma frequency is 5.86 eV in the ab plane and 5.92 along c, with a root mean square of 5.88.", "The resistivity times λ is 9.09 × 10⁻¹⁶ Ω m² in the ab plane and 12.1 along c, with a harmonic mean of 9.91.", "The mean plasma frequency is 5.16 eV for the majority spin and 2.81 eV for the minority spin, which add in squares. In these sums the two spins have 0.12 and 0.39 states per eV and atom, with root-mean-square velocities of 10.5 and 3.12 × 10⁵ m/s. With one relaxation time, the current's spin polarisation is 54%, in favour of the majority spin.", "The remaining notes are on the crystal's structure and ground state.", "The ground state leaves out spin–orbit coupling, which is strong on Rh, and can change or remove the moments, and with them the order and any gap."]}, "run_times": {"this_property": ["r²SCAN single point with band energies, 2 runs (3 atoms, 6,561 k-points, spin-polarised): 70 s (bands at 180 k-points) and 79 s (bands at 320 k-points) on 4 vCPUs (Intel Xeon).", "r²SCAN single point with band energies (3 atoms, 6,561 k-points, bands at 525 k-points, spin-polarised): 28 s on 16 vCPUs (Intel Xeon).", "BoltzTraP2, band interpolation and Boltzmann transport, 2 runs (3 atoms, 7 bands): 15 s (180 irreducible k-points) and 15 s (525 irreducible k-points) on 4 vCPUs (AMD EPYC).", "Together these used 19 vCPU-minutes."]}}